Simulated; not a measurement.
{"formula": "CaZn17Al", "space_group": "R3m", "property": "orbital make-up of the electronic states", "method": {"name": "r²SCAN, with Löwdin's projections of the states", "program": "our DFT code", "known_error": "In our tests on 61 crystals, our DFT code and VASP agreed within 0.05 eV on a centre and 1 point on a share nine times in ten, but another choice of orbitals often changes a share by 10 to 60% of itself, and typically moves a centre by 0.1 eV, or by 0.3 for an early metal's d and 0.7 for a metal's p."}, "notes": ["Our DFT code projects the states on free atoms' orbitals, made orthogonal by Löwdin's method, and our own script averages over energy, so counts and shares are approximate.", "A shell's centre is the mean energy of the middle 80% of its filled states, over all its element's atoms, and its marks are the means around their 10% and 90% points. Its count includes its share of the bonds, so a formally empty shell has one too.", "In our tests against measurement (in arXiv:1505.05245 and arXiv:2007.11150), r²SCAN put the d states of Zn and Cd 1.6 to 3.2 eV too high.", "Energies are from the Fermi level, and states are counted down to −17 eV. A shell may have gaps between its marks, so its centre is a mean and needn't be a level. Weight in a distant band can pull a mark far out, and the centre too.", "Densities of states are of both spins, and are converged to about 5%, except beside narrow peaks and in dips. Those at the Fermi level are averaged over about 0.1 eV, so beside a steep edge they take in its tail.", "The empty d shell of Ca is projected on for the shares, and not for the counts.", "The d shell of Ca is wide enough to take in part of the neighbours' states, so its weight at the Fermi level can be too high."], "caution": "Some of these results are doubtful; see the notes after them.", "values": {"filled_shells": {"Zn 3d": {"electrons_per_atom": 10.0, "centre_eV": -7.84, "lower_mark_eV": -8.6, "upper_mark_eV": -7.3}, "Al 3p": {"electrons_per_atom": 3.2, "centre_eV": -3.4, "lower_mark_eV": -8.1, "upper_mark_eV": -0.6}}, "states_at_the_fermi_level_per_eV_per_atom": 0.28, "mean_states_per_eV_per_atom_in_ranges_from_the_fermi_level": {"−1.5 to 0 eV": 0.29, "−0.3 to 0 eV": 0.29, "0 to 0.3 eV": 0.27, "0 to 1.5 eV": 0.24}, "shares_at_the_fermi_level_percent": {"Ca 3d": 10, "Al 3p": 10, "Zn 3d": 2, "the rest": 77}, "states_at_the_fermi_level_per_eV_per_atom_of_its_element": {"Ca 3d": 0.57, "Zn 3d": 0.008, "Al 3p": 0.52}}, "structure": {"cell": {"a": 8.768, "c": 13.33}, "sites": [["Ca", "3a", 0, 0, 0.0007], ["Zn", "3a", 0, 0, 0.2398], ["Zn", "3a", 0, 0, 0.4349], ["Zn", "9b", 0.1638, 0.8362, 0.1605], ["Zn", "9b", 0.1656, 0.8344, 0.8322], ["Zn", "9b", 0.1665, 0.8335, 0.5146], ["Zn", "18c", 0.016, 0.3253, 0.3349], ["Al", "3a", 0, 0, 0.751]], "relaxed_in": "r²SCAN", "starting_structure": "a calculated one from the Alexandria database"}, "ground_state": {"method": "r²SCAN", "program": "our DFT code", "energy_above_hull_meV_per_atom": 83, "magnetic_order": "none"}, "notes_on_the_results": {"notes": ["Within 1.5 eV of the Fermi level the density of states, per eV and atom and averaged over about 0.1 eV, is highest (0.33) at −0.70 eV. Within 1.5 eV of the Fermi level it is lowest (0.18) at +1.20 eV.", "The rest of the states lies in shells that aren't named, such as most elements' outer s, or in no orbital, as between the atoms. At the Fermi level it is so large that the named shells are a poor description. Most metals' empty p shells aren't projected on, so their neighbours' counts and shares take in part of that weight."]}, "run_times": {"this_property": ["Our DFT code, r²SCAN single point with density of states, 2 runs (19 atoms, 6×6×6 k-mesh, 10×10×10 k-mesh for the density of states): 77 to 84 s each on 16 vCPUs (Intel Xeon).", "Of these, the runs added for the analysis of the shells (methods run: r²SCAN) used 22 vCPU-minutes.", "Of these, the runs added for the analysis of the Fermi level (methods run: r²SCAN) used 21 vCPU-minutes.", "A calculation may also rest on runs that weren't added for it."]}}